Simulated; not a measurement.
{"formula": "La3Cu2Sn7", "space_group": "Cmmm", "property": "Mössbauer parameters", "of": {"nucleus": "119Sn"}, "method": {"name": "r²SCAN", "program": "dft", "known_error": "In our tests its isomer shifts missed 27 measured ones by 0.12 mm/s on average, and its splittings were typically a quarter off, and too large for tin(II)."}, "notes": ["The parameters are for atoms at rest. Velocities are for the γ ray of 23.87 keV. The splitting has the sign of eQVzz, for the excited level's tabulated quadrupole moment Q of −132 mb (Stone, IAEA, INDC(NDS)-0833, 2021). A site's number counts its element's sites in the structure's order.", "The isomer shift is against CaSnO₃ or SnO₂, from the density at the nucleus by a straight line that is fitted to the measured shifts of 27 sites. How well it ranks similar crystals hasn't been tested.", "Spin–orbit coupling is left out, which can move the gradients at and beside Sn. In our tests it moved some heavy elements' by next to nothing, and Bi's in Bi₂Se₃ by over half.", "Where the asymmetry is near 1, the signs and Vzz's axis say little."], "values": {"sites": {"Sn1": {"isomer_shift_mm_per_s": 2.62, "quadrupole_splitting_mm_per_s": -1.99, "Vzz_1e21_V_per_m2": 24.0, "asymmetry": 0.06, "Vzz_axis": "along b"}, "Sn2": {"isomer_shift_mm_per_s": 1.87, "quadrupole_splitting_mm_per_s": -1.19, "Vzz_1e21_V_per_m2": 12.6, "asymmetry": 0.95, "Vzz_axis": "along a"}, "Sn3": {"isomer_shift_mm_per_s": 2.17, "quadrupole_splitting_mm_per_s": -1.4, "Vzz_1e21_V_per_m2": 15.4, "asymmetry": 0.8, "Vzz_axis": "along c"}, "Sn4": {"isomer_shift_mm_per_s": 2.16, "quadrupole_splitting_mm_per_s": 1.33, "Vzz_1e21_V_per_m2": 14.0, "asymmetry": 0.98}}, "mean_isomer_shift_mm_per_s": 2.15}, "structure": {"cell": {"a": 4.653, "b": 28.103, "c": 4.695}, "sites": [["La", "2a", 0, 0, 0], ["La", "4j", 0, 0.3168, 0.5], ["Cu", "4i", 0, 0.1303, 0], ["Sn", "2c", 0.5, 0, 0.5], ["Sn", "4i", 0, 0.2204, 0], ["Sn", "4i", 0, 0.4122, 0], ["Sn", "4j", 0, 0.0881, 0.5]], "relaxed_in": "r²SCAN", "starting_structure": "a calculated one from the Alexandria database"}, "ground_state": {"method": "r²SCAN", "program": "dft", "energy_above_hull_meV_per_atom": 36, "magnetic_order": "none"}, "notes_on_the_results": {"notes": ["At Sn4 the asymmetry is so near 1 that the quadrupole splitting and Vzz have no sign.", "By Löwdin's projections, Sn1's valence shell holds 1.54 s and 2.40 p electrons, of which the p orbital along the axis of Vzz holds 0.63 electrons, and the two across it 0.88 each on average; Sn3's valence shell holds 1.49 s and 2.78 p electrons, of which the p orbital along the axis of Vzz holds 0.80 electrons, and the two across it 0.99 each on average; Sn4's valence shell holds 1.49 s and 2.79 p electrons, of which the p orbital along the axis of Vzz holds 1.04 electrons, and the two across it 0.87 each on average. These counts move charge from anions to cations, so they compare only between sites with like neighbours, and to about 0.03 electron. In our tests such counts followed large changes of a gradient, but not always those of about 10%. In a few test crystals an s electron was worth about +3.6 mm/s of shift, and a p electron −0.4."]}, "run_times": {"this_property": ["r²SCAN single point with electric field gradients, 2 runs (12 atoms): 20 s (432 k-points) and 24 s (630 k-points) on 16 vCPUs (AMD EPYC).", "r²SCAN single point (12 atoms, 432 k-points): 24 s on 16 vCPUs (AMD EPYC).", "Together these used 18 vCPU-minutes."]}}